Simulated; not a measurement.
{"formula": "NiZnGa2", "space_group": "Cmcm", "property": "electric field gradients and quadrupole couplings", "method": {"name": "r²SCAN", "program": "our DFT code", "known_error": "In our tests on 74 crystals, 83 quadrupole couplings of various elements lay typically 10% from the measured ones, and within 25% four times in five, though small ones can be far off."}, "notes": ["The gradients are for atoms at rest. Vzz is the tensor's principal value of largest size. A coupling is the size of eQVzz/h, for the isotope's tabulated quadrupole moment Q (Stone, IAEA, INDC(NDS)-0833, 2021).", "The gradient at Ni is less sure than the known error says. In our repeats of gradients over 0.3 × 10²¹ V/m² that passed our other checks, our DFT code's and VASP's sizes differed by over a quarter at 17 of 48 sites of Ni and 12 of 44 of Ir, against 4% of all others."], "caution": "Some of these results are doubtful; see the notes after them.", "values": {"sites": {"Ni": {"Vzz_1e21_V_per_m2": 1.29, "asymmetry": 0.57, "isotope": "61Ni", "quadrupole_coupling_size_MHz": 5.05, "highest_NQR_line_MHz": 2.66}, "Zn": {"Vzz_1e21_V_per_m2": -6.28, "asymmetry": 0.38, "isotope": "67Zn", "quadrupole_coupling_size_MHz": 18.5, "highest_NQR_line_MHz": 5.42}, "Ga": {"Vzz_1e21_V_per_m2": -4.36, "asymmetry": 0.36, "Vzz_axis": "at 41° to its shortest bond (to Ni)", "isotope": "69Ga", "quadrupole_coupling_size_MHz": 18.0, "highest_NQR_line_MHz": 9.22}}}, "structure": {"cell": {"a": 3.133, "b": 9.088, "c": 7.87}, "sites": [["Ni", "4c", 0, 0.2391, 0.25], ["Zn", "4c", 0, 0.9569, 0.25], ["Ga", "8f", 0, 0.3624, 0.5422]], "relaxed_in": "r²SCAN", "starting_structure": "a calculated one from the Alexandria database"}, "ground_state": {"method": "r²SCAN", "program": "our DFT code", "energy_above_hull_meV_per_atom": 90, "magnetic_order": "none"}, "notes_on_the_results": {"notes": ["By Löwdin's projections, Ga's p orbital along the axis of Vzz holds 0.95 electrons, and the two across it 0.78 each on average. These counts move charge from anions to cations, so they compare only between sites with like neighbours, and to about 0.03 electron. In our tests an imbalance of under 0.2 electron followed the gradient poorly.", "At Ni and Zn, a coarser mesh of k-points may change the gradient by up to a quarter, or by 0.04 × 10²¹ V/m² where it is small."]}, "run_times": {"this_property": ["Our DFT code, r²SCAN single point with electric field gradients, 2 runs (8 atoms): 14 s (1,680 k-points) and 27 s (3,402 k-points) on 16 vCPUs (AMD EPYC).", "Our DFT code, r²SCAN single point (8 atoms, 800 k-points): 36 s on 4 vCPUs (Intel Xeon).", "Together these used 13 vCPU-minutes."]}}